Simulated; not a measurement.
{"material": "P4/mmm TiAl(101) on Cmcm ZrSi₂(021)", "family": "joints between two conductors", "design": {"substrate": "ZrSi2", "film": "TiAl", "fit": 1}, "method": "One abrupt interface between two stoichiometric slabs in vacuum, at 0 K, with the film strained to the substrate. Indices are on the axes of each space group's standard setting. Each crystal was relaxed beforehand in r²SCAN+rVV10 in VASP. The learned potential PET-MAD ranked its faces and endings, and with D3 chose the arrangement, and but for magnetic metals and some other magnets set the film's thinning and inner displacements and each slab's far face, which DFT holds as they are. r²SCAN+rVV10 in our DFT code (PAW, 480 eV, dipole correction) relaxed up to 6 Å on each side of the interface, and the same atoms of each slab alone, for up to three pairs of endings. The values are those of the pair with the highest work of separation less the cost of its two cuts, which is the potential's less what the bare slabs gain in DFT.", "check_against_measurements": {"summary": "The works were compared with published values for 30 pairs. The 6 pairs of solid elements, whose values rest on estimated surface energies, were 0.27 J/m² off (root mean square), but the 24 of a metal on a carbide, nitride or boride, mostly measured as liquid drops and then raised by 28% (the median by which the solid metals' calculated surface energies exceed their liquids' measured surface tensions), were 1.3 J/m² too high on average, and their differences hardly beat predicting none (1.15 against 1.26 J/m²). The work functions of 41 faces, nearly all of elements, were 0.31 eV off, and 0.11 eV too low on average. Works between other compounds, and the distance, are unchecked. About a fifth of the library was added after this comparison: most of its magnets, ordered alloys and semimetals, every crystal of over 24 atoms, and those with Pr, Nd or a noble gas.", "properties": {"work of separation": {"bar": "missed, with an error in a change of 1.18 J/m², against a bar of 0.45 and 1.44 for predicting no change", "least_change_taken_as_resolved": "1.45 J/m²"}, "contact potential": {"bar": "missed, with an error in a change of 0.41 eV, against a bar of 0.30 and 0.82 for predicting no change", "least_change_taken_as_resolved": "0.45 eV"}}}, "warnings": ["Nothing tests how far the two crystals would react in time, or whether this interface could be grown. Other faces, endings or oxygen contents can give very different values."], "substrate": {"formula": "ZrSi2", "space_group": "Cmcm", "lattice_lengths_A": [3.682, 14.811, 3.664], "face": "(021)", "cells_in_the_ending": 1, "outer_planes_before_relaxing": "Si, Si at 0.3 Å, Zr₂ at 1.2 Å, Si at 2.0 Å", "on_the_relaxed_bare_face": "each element's outermost atom lies at a depth of 0.0 Å for Si and 1.1 Å for Zr", "bare_work_function_eV": 4.88}, "film": {"formula": "TiAl", "space_group": "P4/mmm", "lattice_lengths_A": [2.806, 2.806, 4.061], "face": "(101)", "cells_in_the_ending": 1, "outer_planes_before_relaxing": "TiAl, TiAl at 2.3 Å", "on_the_relaxed_bare_face": "each element's outermost atom lies at a depth of 0.0 Å for Al and 0.1 Å for Ti", "note": "The lattice lengths are the unstrained crystal's, and the bare levels the strained film's.", "bare_work_function_eV": 4.39}, "fit": "9 cells of TiAl(101) on 4 of ZrSi₂(021), with [12-1] along [100], in 121.7 Å² and 186 atoms; the film is strained by −0.3% and −2.1% in the plane and +0.7% along its normal", "values": {"work_of_separation_J_per_m2": 3.16, "shortest_distance_across_A": 2.38, "contact_potential_eV": -0.48}, "standard_errors": {}, "definitions": {"work_of_separation_J_per_m2": "The energy to part the interface into two relaxed slabs, with the film still strained.", "shortest_distance_across_A": "The shortest distance between an atom of the substrate and one of the film.", "contact_potential_eV": "The film's work function less the substrate's, on the bare faces that join."}, "search": ["the learned potential PET-MAD, with D3's dispersion, relaxed 32 placings, and has a work of separation of 3.42 J/m² for this one", "ZrSi₂ ends, before relaxing and in one cell of its face, in Si, Si at 0.3 Å, Zr₂ at 1.2 Å, Si at 2.0 Å", "TiAl ends, before relaxing and in one cell of its face, in TiAl, TiAl at 2.3 Å", "TiAl's (101) is (111) on the fcc-like axes that are often used for it"], "other_endings": [], "bonding": "shortest distance across 2.38 Å (Al–Si, the film's atom first); contacts within 1.17 times their covalent radii and 0.7 Å of both atoms' shortest: Al–Si 6.6 per nm² at 2.38–2.58 Å, Ti–Si 11.5 per nm² at 2.45–2.77 Å, Al–Zr 3.3 per nm² at 2.95–3.28 Å, Ti–Zr 2.5 per nm² at 3.07–3.42 Å", "structure": {"cell_A": [[7.364, 0.0, 0.0], [3.682, 16.525, 0.0], [0.0, 0.0, 38.4]], "symbols": "Si Si Zr Zr Si Si Si Si Zr Zr Si Si Si Si Zr Zr Si Si Si Si Zr Zr Si Si Si Si Zr Zr Si Si Si Si Zr Zr Si Si Si Si Zr Zr Si Si Si Si Zr Zr Si Si Si Si Zr Zr Si Si Si Si Zr Zr Si Si Si Si Zr Zr Si Si Si Si Zr Zr Si Si Si Si Zr Zr Si Si Si Si Zr Zr Si Si Si Si Zr Zr Si Si Si Si Zr Zr Si Si Ti Al Ti Al Ti Al Ti Al Ti Al Ti Al Ti Al Ti Al Ti Al Ti Al Ti Al Ti Al Ti Al Ti Al Ti Al Ti Al Ti Al Ti Al Ti Al Ti Al Ti Al Ti Al Ti Al Ti Al Ti Al Ti Al Ti Al Ti Al Ti Al Ti Al Ti Al Ti Al Ti Al Ti Al Ti Al Ti Al Ti Al Ti Al Ti Al Ti Al Ti Al Ti Al Ti Al Ti Al Ti Al", "substrate_atoms": 96, "positions_from_the_learned_potential_A": [[1.84, 4.93, 7.58], [1.84, 1.08, 8.06], [3.68, 6.7, 8.66], [3.68, 3.14, 8.82], [3.69, 0.39, 9.52], [1.84, 5.12, 9.91], [1.84, 2.92, 10.83], [3.68, 7.77, 11.26], [3.68, 5.05, 11.92], [3.68, 1.44, 12.19], [1.84, 6.97, 12.86], [1.84, 3.53, 13.2], [1.84, 1.34, 14.16], [3.68, 6.16, 14.5], [3.67, 3.43, 15.21], [1.85, 8.08, 15.46], [1.84, 5.35, 16.15], [1.8, 1.92, 16.5], [3.73, 7.96, 17.42], [3.67, 4.51, 17.84], [3.59, 1.71, 18.48], [1.85, 6.47, 18.77], [1.79, 3.75, 19.38], [5.41, 16.4, 19.65], [3.68, 13.19, 7.58], [3.68, 9.34, 8.06], [5.53, 14.96, 8.66], [5.52, 11.4, 8.82], [5.53, 8.65, 9.52], [3.68, 13.38, 9.91], [3.68, 11.18, 10.83], [5.52, 16.03, 11.26], [5.52, 13.32, 11.92], [5.52, 9.7, 12.19], [3.68, 15.24, 12.86], [3.68, 11.8, 13.2], [3.68, 9.6, 14.16], [5.52, 14.42, 14.5], [5.54, 11.69, 15.18], [3.66, 16.35, 15.42], [3.69, 13.61, 16.08], [3.71, 10.18, 16.5], [5.49, 16.19, 17.35], [5.55, 12.84, 17.74], [5.61, 10.11, 18.47], [3.58, 14.73, 18.6], [3.86, 12.08, 19.27], [3.82, 8.37, 19.69], [5.53, 4.93, 7.58], [5.53, 1.08, 8.06], [7.37, 6.7, 8.66], [7.36, 3.14, 8.82], [7.37, 0.39, 9.52], [5.52, 5.12, 9.91], [5.52, 2.92, 10.83], [7.36, 7.77, 11.26], [7.36, 5.05, 11.92], [7.36, 1.44, 12.19], [5.52, 6.97, 12.86], [5.52, 3.53, 13.2], [5.52, 1.34, 14.16], [7.36, 6.16, 14.5], [7.35, 3.43, 15.19], [5.54, 8.08, 15.44], [5.52, 5.36, 16.15], [5.49, 1.95, 16.52], [7.38, 7.96, 17.42], [7.35, 4.52, 17.82], [7.33, 1.73, 18.5], [5.54, 6.42, 18.78], [5.49, 3.58, 19.3], [5.4, 0.07, 19.66], [7.37, 13.19, 7.58], [7.37, 9.34, 8.06], [9.21, 14.96, 8.66], [9.2, 11.4, 8.82], [9.21, 8.65, 9.52], [7.36, 13.38, 9.91], [7.36, 11.18, 10.83], [9.21, 16.03, 11.26], [9.21, 13.32, 11.92], [9.2, 9.7, 12.19], [7.36, 15.24, 12.86], [7.36, 11.8, 13.2], [7.36, 9.6, 14.16], [9.21, 14.42, 14.5], [9.22, 11.69, 15.16], [7.35, 16.35, 15.41], [7.39, 13.63, 16.09], [7.42, 10.18, 16.51], [9.15, 16.25, 17.36], [9.2, 12.81, 17.73], [9.31, 10.1, 18.52], [7.36, 14.7, 18.67], [7.5, 12.09, 19.33], [7.39, 8.44, 19.69], [7.1, 11.81, 30.69], [4.45, 12.71, 30.82], [4.88, 14.29, 28.39], [5.49, 11.53, 28.42], [5.93, 13.1, 26.09], [6.54, 10.35, 26.09], [6.92, 11.91, 23.72], [4.27, 12.85, 23.71], [4.82, 14.44, 21.39], [5.31, 11.6, 21.36], [9.15, 13.64, 30.69], [6.49, 14.55, 30.82], [6.92, 16.12, 28.39], [7.53, 13.37, 28.42], [7.97, 14.94, 26.09], [8.59, 12.18, 26.09], [8.99, 13.76, 23.76], [6.36, 14.69, 23.75], [7.01, 16.32, 21.48], [7.37, 13.48, 21.47], [5.05, 9.97, 30.69], [9.77, 10.88, 30.82], [2.83, 12.45, 28.39], [3.44, 9.7, 28.42], [3.88, 11.26, 26.09], [4.49, 8.51, 26.09], [4.87, 10.1, 23.77], [9.56, 11.02, 23.76], [9.95, 12.52, 21.37], [3.17, 9.87, 21.53], [8.33, 6.3, 30.69], [5.68, 7.2, 30.82], [6.1, 8.78, 28.39], [6.72, 6.02, 28.42], [7.15, 7.59, 26.09], [7.77, 4.84, 26.09], [8.19, 6.39, 23.83], [5.54, 7.33, 23.84], [5.78, 8.83, 21.52], [6.62, 6.21, 21.52], [3.01, 8.13, 30.69], [7.72, 9.04, 30.82], [8.15, 10.61, 28.39], [8.76, 7.86, 28.42], [9.2, 9.43, 26.09], [2.45, 6.67, 26.09], [2.86, 8.26, 23.84], [7.54, 9.16, 23.78], [7.85, 10.59, 21.35], [8.72, 7.9, 21.6], [6.28, 4.46, 30.69], [3.63, 5.37, 30.82], [4.06, 6.94, 28.39], [4.67, 4.19, 28.42], [5.11, 5.76, 26.09], [5.72, 3.0, 26.09], [6.17, 4.57, 23.77], [3.49, 5.48, 23.87], [3.89, 6.96, 21.68], [4.55, 4.41, 21.48], [2.19, 0.79, 30.69], [6.9, 1.7, 30.82], [7.33, 3.27, 28.39], [0.58, 0.52, 28.42], [1.02, 2.08, 26.09], [5.31, 15.85, 26.09], [2.11, 0.91, 23.77], [6.79, 1.85, 23.78], [7.25, 3.51, 21.36], [0.41, 0.7, 21.54], [4.24, 2.62, 30.69], [1.58, 3.53, 30.82], [2.01, 5.11, 28.39], [2.63, 2.35, 28.42], [3.06, 3.92, 26.09], [3.68, 1.17, 26.09], [4.11, 2.76, 23.75], [1.45, 3.63, 23.79], [1.9, 5.18, 21.61], [2.57, 2.44, 21.39], [3.83, 15.48, 30.69], [8.54, 16.38, 30.82], [5.28, 1.43, 28.39], [9.58, 15.2, 28.42], [6.34, 0.25, 26.09], [3.27, 14.02, 26.09], [3.73, 15.6, 23.79], [4.78, 0.01, 23.78], [5.25, 1.78, 21.4], [9.58, 15.2, 21.52]], "relaxed_positions_A": [[1.84, 4.93, 7.58], [1.84, 1.08, 8.06], [3.68, 6.7, 8.66], [3.68, 3.14, 8.82], [3.69, 0.39, 9.52], [1.84, 5.12, 9.91], [1.84, 2.92, 10.83], [3.68, 7.77, 11.26], [3.68, 5.05, 11.92], [3.68, 1.44, 12.19], [1.84, 6.97, 12.86], [1.84, 3.53, 13.2], [1.84, 1.34, 14.16], [3.68, 6.16, 14.5], [3.67, 3.42, 15.21], [1.85, 8.08, 15.48], [1.84, 5.35, 16.17], [1.81, 1.9, 16.49], [3.72, 7.97, 17.44], [3.67, 4.51, 17.87], [3.6, 1.72, 18.49], [1.86, 6.49, 18.79], [1.78, 3.77, 19.41], [5.43, 16.42, 19.68], [3.68, 13.19, 7.58], [3.68, 9.34, 8.06], [5.53, 14.96, 8.66], [5.52, 11.4, 8.82], [5.53, 8.65, 9.52], [3.68, 13.38, 9.91], [3.68, 11.18, 10.83], [5.52, 16.03, 11.26], [5.52, 13.32, 11.92], [5.52, 9.7, 12.19], [3.68, 15.24, 12.86], [3.68, 11.8, 13.2], [3.68, 9.6, 14.16], [5.52, 14.42, 14.5], [5.54, 11.68, 15.19], [3.66, 16.35, 15.43], [3.69, 13.61, 16.1], [3.72, 10.17, 16.49], [5.49, 16.2, 17.37], [5.55, 12.82, 17.78], [5.61, 10.1, 18.49], [3.59, 14.75, 18.62], [3.85, 12.09, 19.33], [3.82, 8.39, 19.72], [5.53, 4.93, 7.58], [5.53, 1.08, 8.06], [7.37, 6.7, 8.66], [7.36, 3.14, 8.82], [7.37, 0.39, 9.52], [5.52, 5.12, 9.91], [5.52, 2.92, 10.83], [7.36, 7.77, 11.26], [7.36, 5.05, 11.92], [7.36, 1.44, 12.19], [5.52, 6.97, 12.86], [5.52, 3.53, 13.2], [5.52, 1.34, 14.16], [7.36, 6.16, 14.5], [7.35, 3.42, 15.2], [5.54, 8.09, 15.45], [5.52, 5.35, 16.16], [5.5, 1.92, 16.51], [7.38, 7.95, 17.45], [7.35, 4.51, 17.84], [7.32, 1.73, 18.52], [5.53, 6.45, 18.79], [5.51, 3.6, 19.33], [5.39, 0.08, 19.69], [7.37, 13.19, 7.58], [7.37, 9.34, 8.06], [9.21, 14.96, 8.66], [9.2, 11.4, 8.82], [9.21, 8.65, 9.52], [7.36, 13.38, 9.91], [7.36, 11.18, 10.83], [9.21, 16.03, 11.26], [9.21, 13.32, 11.92], [9.2, 9.7, 12.19], [7.36, 15.24, 12.86], [7.36, 11.8, 13.2], [7.36, 9.6, 14.16], [9.21, 14.42, 14.5], [9.22, 11.68, 15.17], [7.35, 16.35, 15.42], [7.39, 13.62, 16.11], [7.41, 10.16, 16.5], [9.15, 16.23, 17.39], [9.22, 12.79, 17.76], [9.31, 10.08, 18.53], [7.35, 14.71, 18.69], [7.51, 12.07, 19.35], [7.4, 8.47, 19.73], [7.08, 11.83, 30.74], [4.43, 12.73, 30.87], [4.86, 14.31, 28.44], [5.47, 11.56, 28.47], [5.91, 13.12, 26.14], [6.52, 10.37, 26.14], [6.9, 11.96, 23.76], [4.26, 12.88, 23.77], [4.84, 14.45, 21.41], [5.32, 11.6, 21.39], [9.13, 13.66, 30.74], [6.48, 14.57, 30.87], [6.9, 16.15, 28.44], [7.52, 13.39, 28.47], [7.95, 14.96, 26.14], [8.57, 12.21, 26.14], [8.97, 13.81, 23.78], [6.34, 14.72, 23.79], [7.03, 16.33, 21.52], [7.38, 13.49, 21.48], [5.04, 9.99, 30.74], [9.75, 10.9, 30.87], [2.81, 12.47, 28.44], [3.43, 9.72, 28.47], [3.86, 11.29, 26.14], [4.48, 8.53, 26.14], [4.85, 10.15, 23.8], [9.54, 11.04, 23.82], [9.98, 12.52, 21.46], [3.17, 9.88, 21.55], [8.31, 6.32, 30.74], [5.66, 7.23, 30.87], [6.08, 8.8, 28.44], [6.7, 6.05, 28.47], [7.14, 7.62, 26.14], [7.75, 4.86, 26.14], [8.15, 6.44, 23.87], [5.51, 7.34, 23.88], [5.76, 8.82, 21.56], [6.62, 6.21, 21.52], [2.99, 8.16, 30.74], [7.7, 9.06, 30.87], [8.13, 10.64, 28.44], [8.74, 7.88, 28.47], [9.18, 9.45, 26.14], [2.43, 6.7, 26.14], [2.82, 8.3, 23.87], [7.52, 9.18, 23.83], [7.85, 10.58, 21.41], [8.73, 7.88, 21.61], [6.26, 4.48, 30.74], [3.61, 5.39, 30.87], [4.04, 6.97, 28.44], [4.65, 4.21, 28.47], [5.09, 5.78, 26.14], [5.7, 3.02, 26.14], [6.12, 4.6, 23.81], [3.47, 5.5, 23.92], [3.88, 6.96, 21.71], [4.56, 4.43, 21.5], [2.17, 0.81, 30.74], [6.88, 1.72, 30.87], [7.31, 3.29, 28.44], [0.56, 0.54, 28.47], [1.0, 2.11, 26.14], [5.29, 15.88, 26.14], [2.08, 0.95, 23.79], [6.77, 1.87, 23.82], [7.28, 3.51, 21.43], [0.42, 0.71, 21.54], [4.22, 2.65, 30.74], [1.57, 3.55, 30.87], [1.99, 5.13, 28.44], [2.61, 2.38, 28.47], [3.04, 3.94, 26.14], [3.66, 1.19, 26.14], [4.08, 2.8, 23.78], [1.43, 3.66, 23.85], [1.91, 5.19, 21.66], [2.59, 2.43, 21.4], [3.81, 15.5, 30.74], [8.52, 16.41, 30.87], [5.27, 1.46, 28.44], [9.56, 15.23, 28.47], [6.32, 0.27, 26.14], [3.25, 14.04, 26.14], [3.7, 15.63, 23.81], [4.76, 0.04, 23.83], [5.26, 1.82, 21.44], [9.59, 15.18, 21.52]], "largest_force_eV_per_A": 0.02}, "run_times": ["structure search with the learned potential PET-MAD and D3 (186 atoms): 288 s on 16 vCPUs (AMD EPYC).", "r²SCAN+rVV10 relaxation of a slab in our DFT code, 3 runs (90 to 186 atoms): 49 to 266 s each on 16 vCPUs (AMD EPYC).", "r²SCAN+rVV10 single point of a slab in our DFT code, 3 runs (90 to 186 atoms): 46 to 273 s each on 16 vCPUs (AMD EPYC)."]}